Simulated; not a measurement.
{"formula": "C10H13NO4", "space_group": "P-1", "property": "band gap", "method": {"name": "HSE06, without phonons or spin–orbit coupling, but for the values that name the coupling", "program": "dft", "known_error": "In our tests on crystals of molecules or rare-gas atoms, HSE06's gap was 2 to 4.6 eV narrower than our G₀W₀'s and 3.8 narrower than one measured band gap, though 0.3 above one edge of absorption."}, "notes": ["HSE06's band edges were sought on its k-mesh, at points where the ground state's bands lie at or near their edges, and where its own levels pointed to a narrower gap. So a place that symmetry doesn't fix is usually taken from those bands, and is only rough.", "Coordinates of k are in the reciprocal axes of the conventional cell."], "values": {"band_gap_eV": 4.69, "gap_type": "indirect", "valence_top_at": "zone-boundary point k = (0.5, −0.5, 0)", "conduction_bottom_at": "near k = (0.39, 0.02, 0.21)", "least_direct_gap_eV": 4.73, "least_direct_gap_at": "zone-boundary point k = (0.5, −0.5, 0)", "band_gap_with_spin_orbit_eV": 4.69}, "structure": {"cell": {"a": 5.323, "b": 8.801, "c": 10.173, "alpha": 92.8, "beta": 91.6, "gamma": 101.45}, "sites": [["C", "2i", 0.0164, 0.2424, 0.0508], ["C", "2i", 0.0412, 0.1013, 0.2532], ["C", "2i", 0.0434, 0.6724, 0.1598], ["C", "2i", 0.1426, 0.3487, 0.4738], ["C", "2i", 0.1408, 0.229, 0.1728], ["C", "2i", 0.2299, 0.8578, 0.0023], ["C", "2i", 0.2927, 0.7834, 0.1296], ["C", "2i", 0.3163, 0.2418, 0.4271], ["C", "2i", 0.3815, 0.331, 0.21], ["C", "2i", 0.4813, 0.2016, 0.5372], ["H", "2i", 0.0194, 0.2912, 0.5477], ["H", "2i", 0.0214, 0.3756, 0.3935], ["H", "2i", 0.0657, 0.2781, 0.7657], ["H", "2i", 0.0708, 0.5591, 0.1894], ["H", "2i", 0.2004, 0.9763, 0.0193], ["H", "2i", 0.258, 0.4556, 0.5191], ["H", "2i", 0.2747, 0.4198, 0.9794], ["H", "2i", 0.3567, 0.8703, 0.2096], ["H", "2i", 0.3776, 0.8648, 0.9296], ["H", "2i", 0.3587, 0.1352, 0.6073], ["H", "2i", 0.4453, 0.7191, 0.1142], ["H", "2i", 0.3847, 0.8668, 0.5011], ["H", "2i", 0.4125, 0.692, 0.4119], ["O", "2i", 0.1336, 0.0078, 0.7771], ["O", "2i", 0.1684, 0.0986, 0.3713], ["O", "2i", 0.4864, 0.3161, 0.3308], ["O", "2i", 0.5045, 0.4269, 0.1404], ["N", "2i", 0.1032, 0.3453, 0.9651]], "relaxed_in": "r²SCAN+rVV10", "starting_structure": "a measured one from the Crystallography Open Database"}, "ground_state": {"method": "r²SCAN+rVV10", "program": "dft", "energy_above_hull_meV_per_atom": 155, "band_gap_eV": 3.83, "magnetic_order": "none"}, "notes_on_the_results": {"notes": ["Spin–orbit coupling doesn't change the gap in r²SCAN on this structure, and so is taken not to change HSE06's.", "The remaining notes are on the crystal's structure and ground state.", "Its volume ends 9% smaller than in the measured structure from which it began. The calculation leaves out thermal and zero-point expansion."]}, "run_times": {"this_property": ["HSE06 single point with band energies (56 atoms, 12 k-points, bands at 7 k-points): 31 s on 16 vCPUs (AMD EPYC).", "r²SCAN single point, 2 runs (56 atoms): 8 s (24 k-points) and 18 s (84 k-points) on 16 vCPUs (AMD EPYC).", "r²SCAN single point with band energies, 2 runs (56 atoms, 24 k-points): 17 s (bands at 67 k-points) and 21 s (bands at 82 k-points) on 16 vCPUs (AMD EPYC).", "r²SCAN+SOC single point with band energies (56 atoms, 24 k-points, with a search for the band edges over many further k-points): 25 s on 16 vCPUs (AMD EPYC).", "Together these used 32 vCPU-minutes.", "Of these, the runs added for a study of the band edges with spin–orbit coupling (methods run: r²SCAN, r²SCAN+SOC) used 24 vCPU-minutes.", "A calculation may also rest on runs that weren't added for it."]}}